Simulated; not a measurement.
{"formula": "YBO2Te", "space_group": "Cmc2_1", "property": "large polarons", "method": {"name": "r²SCAN, by Fröhlich's model and Feynman's solution of it, from the band masses, the Born charges and the vibrations at Γ", "program": "dft", "known_error": "In our tests on six simple semiconductors and halides, the electrons' coupling lay within 20% of the value that follows from measurements in five (listed by Devreese, arXiv:cond-mat/0004497) and was half of it in CuCl (whose measured phonon we took from memory), and holes, edges of d or f bands and compounds of Pb, Bi or Po weren't tested."}, "notes": ["Spin–orbit coupling is left out. Where an edge is made of the levels of Te, other than s levels, it can change that carrier's mass severalfold, and the other values change with the mass.", "Masses are in electron masses, at the polar phonons' energy from each band edge, and α is the Fröhlich coupling. The model leaves out short-range forces, which can trap a carrier whatever its α.", "Here k is in the reciprocal vectors of the cell that is given.", "The remaining notes are on the crystal's structure and ground state.", "The gap in r²SCAN is typically 20 to 30% too narrow, by our tests."], "values": {"electron_frohlich_coupling": 2.66, "electron_polaron_binding_meV": 107, "electron_polaron_mass_m_e": 2.1, "hole_frohlich_coupling": 2.02, "hole_polaron_binding_meV": 85, "hole_polaron_mass_m_e": 1.1, "mean_longitudinal_polar_phonon_meV": 38}, "structure": {"cell": {"a": 6.101, "b": 16.483, "c": 4.229}, "sites": [["Y", "4a", 0, 0.1783, 0], ["B", "4a", 0, 0.0403, 0.4151], ["O", "4a", 0, 0.0308, 0.0871], ["O", "4a", 0, 0.1164, 0.5153], ["Te", "4a", 0, 0.3227, 0.5057]], "relaxed_in": "r²SCAN", "starting_structure": "a guess, made by putting other elements into another crystal's structure, and relaxing or resizing it with learned potentials"}, "ground_state": {"method": "r²SCAN", "program": "dft", "energy_above_hull_meV_per_atom": 0, "magnetic_order": "none"}, "notes_on_the_results": {"notes": ["ε∞ is 4.62 and ε₀ is 10.0, and 1/ε∞ − 1/ε₀, as a mean over directions, is 0.116. The longitudinal polar modes that screen most lie between 18 and 156 meV. One mean stands for them only roughly.", "Electrons, at a point near k = (0, 0, 0.45): the conductivity mass is 1.1, and α uses ⟨√m⟩² = 1.3. Summed over the polar modes, α is 2.66, and with a mean phonon of 39 meV the length √(ħ/2mω) is 8.8 Å. The polaron is bound by 107 meV, and its mass is 2.1. With the band's anisotropy, the coupling is taken to add to the polaron's mass as α = 2.98 would in a round band. By direction and band, the masses run from about 0.66 to 2.9 or more, so one mass stands for them only roughly.", "Holes, at Γ: the conductivity mass is 0.55, and α uses ⟨√m⟩² = 0.78. Summed over the polar modes, α is 2.02, and with a mean phonon of 41 meV the length √(ħ/2mω) is 10.9 Å. The polaron is bound by 85.1 meV, and its mass is 1.1. With the band's anisotropy, the coupling is taken to add to the polaron's mass as α = 3.18 would in a round band. By direction and band, the masses run from about 0.24 to 12 or more, so one mass stands for them only roughly."]}, "run_times": {"this_property": ["r²SCAN DFPT Γ-point phonons, permittivity and Born charges with their ground state (10 atoms, 80 k-points, further k-points of its own for the field's response): 40 s on 16 vCPUs (AMD EPYC).", "r²SCAN single point with band energies (10 atoms, 48 k-points, bands at 106 k-points): 11 s on 16 vCPUs (Intel Xeon).", "r²SCAN single point with band energies, 2 runs (10 atoms, 48 k-points): 8 s (bands at 1 k-point) and 19 s (bands at 56 k-points) on 4 vCPUs (AMD EPYC).", "Together these used 15 vCPU-minutes."]}}